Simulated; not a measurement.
{"material": "amorphous SiO₂/largely crystalline HfO₂ with an oxide layer of 75% Pm and 25% Mg", "family": "dipole layers between amorphous silica and largely crystalline hafnia", "design": {"dopant": "Pm", "codopant": "Mg", "share": 25}, "added_cations_1e14_per_cm2": {"Mg": 1.81, "Pm": 5.44}, "method": "Learned potentials made this structure. NEP89 quenched the two films, and PET-MAD relaxed them, and then, with every mass set to 25 u, melted the middle of the stack at 5000 K, held it at 3200 K for 4.5 ps, cooled it to 1400 K in 9 ps and then to 100 K, and relaxed it. r²SCAN in our DFT code at 500 eV (PAW, Γ point, dipole correction) then relaxed it for up to 12 steps, towards 0.12 eV/Å. Atoms tagged 0 stayed where the potentials put them, and those tagged 2 moved as one body. The undoped stacks' and crystalline oxides' values were calculated beforehand in our DFT code, with the same PAW files. A threshold shift is the vacuum step of a blank, which is the same stack with a layer of HfO₂, less this stack's. The learned potential is poor for open 4f shells, so it melted La in place of Pm, and only the DFT relaxation tells the two apart. There Pm is trivalent, with its 4f electrons held in the core, so their levels are left out of the gap.", "check_against_measurements": "This method missed its check: for six elements, differences between mean shifts were 0.32 V off, where 0.25 was allowed and predicting no change gives 0.44. That supports a large change's direction, and not its size. The other quantities are unchecked. No measured shift was compared for Pm.", "limits": "There is no silicon channel, gate metal or fixed charge, and the layer was put at the interface by hand. The potentials have no explicit long-range electrostatics. PET-MAD's energies favour large dipoles more than r²SCAN's do, so it probably exaggerates differences between layers. The slab's free faces can set its gap. The melt's height is fixed by an assumed volume for each oxide, which the added thickness mostly repeats.", "note": "This is one small glass. Its step scatters from glass to glass by 0.6 to 1.2 V, depending on the layer, so only the mean of many is a prediction. A state's shares are as our DFT code divides it among the atoms, and another division would give other shares.", "caution": "Some of these results are doubtful; see the notes after them.", "zero_of_the_shifts": "The blank only adds HfO₂ to HfO₂, which should shift nothing, yet its vacuum step lies 0.26 ± 0.05 V from that of the stack with no layer, for an unknown cause. So the zero of these shifts is unsure by about that much, and those from the blank were mostly more negative than the measured ones.", "threshold_shift_of_all_cells_V": {"mean": -0.619, "standard_error": 0.078, "cells": 128, "mean_from_the_stack_with_no_layer": -0.355}, "r2SCAN": {"vacuum_step_hafnia_less_silica_eV": -1.371, "slab_gap_eV": 4.438, "highest_filled_state_shares": {"O": 0.95, "Si": 0.02, "Hf": 0.02, "Pm": 0.0, "Mg": 0.01}, "lowest_empty_state_shares": {"O": 0.41, "Si": 0.01, "Hf": 0.29, "Pm": 0.28, "Mg": 0.0}, "threshold_shift_V": -0.574, "largest_force_left_eV_per_angstrom": 0.085, "dopants": {"Mg": {"effective_coordination_number": 4.18, "oxygen_bond_angstrom": 2.0, "share_of_its_oxygens_on_Si": 0.67, "share_of_its_oxygens_on_Hf": 0.44}, "Pm": {"effective_coordination_number": 5.62, "oxygen_bond_angstrom": 2.389, "share_of_its_oxygens_on_Si": 0.57, "share_of_its_oxygens_on_Hf": 0.46}}, "Si_O_Si_bridges": 40, "oxygens_on_one_Si": 16, "O_O_bonds": 0}, "structure_from_the_learned_potentials": {"cell_angstrom": [10.5, 10.5, 29.0], "elements": "O O O O O Si Si O Si Si Si Si O O O O O O Si O O O Si O Si Si O Si Si O O O O O O Si O O O O Si O O O O Si Si Si O O O Si Si Si O O O O O O O Si O O O Si O O Si Si O O Hf Hf O Hf Hf O Hf O O O O O Hf O O O O Hf O O Hf Hf Hf Hf Hf O Hf O O Hf Hf O O O O O O O O Hf O O Hf O Hf O O O O O Hf O O Hf O O O O O Hf O O O O Hf O Hf O O O Hf O O O O Pm O Pm O Mg O Pm Mg O Pm O O O Pm Pm O", "tags": "1110001010101101001111000100110001011100111010110101001111011100011100002121211222111211111221211111222121112222222222212111111221222111211212221111111111111111111", "positions_angstrom": [[7.096, 0.825, 9.551], [2.617, 2.832, 11.061], [8.289, 9.774, 13.436], [3.056, 2.138, 5.254], [9.836, 2.84, 7.547], [6.588, 8.017, 8.504], [7.847, 9.122, 12.044], [6.633, 6.939, 7.3], [2.869, 8.235, 9.346], [5.746, 5.693, 6.812], [7.076, 2.8, 13.485], [9.728, 3.36, 5.993], [8.635, 9.795, 10.73], [0.109, 2.464, 12.184], [7.892, 8.933, 8.349], [3.495, 2.499, 15.683], [4.562, 0.267, 6.422], [6.863, 2.815, 7.487], [4.753, 8.365, 12.041], [0.634, 5.612, 11.089], [6.685, 7.219, 9.905], [6.179, 9.184, 11.914], [1.737, 2.535, 6.088], [1.404, 1.349, 7.164], [3.181, 6.99, 6.667], [8.056, 6.656, 10.622], [0.522, 5.616, 8.496], [4.098, 9.515, 7.288], [0.893, 4.742, 15.209], [3.61, 1.718, 13.246], [2.936, 9.624, 8.44], [5.341, 8.984, 8.177], [10.031, 4.957, 6.118], [9.344, 7.118, 9.739], [1.696, 6.51, 6.266], [0.348, 6.543, 9.802], [3.866, 8.252, 10.639], [1.988, 0.597, 11.506], [3.284, 7.019, 8.302], [5.412, 4.876, 8.173], [4.241, 2.76, 14.343], [0.482, 1.792, 9.645], [8.157, 5.126, 10.986], [1.871, 3.975, 6.856], [4.323, 4.251, 13.704], [6.883, 3.196, 5.892], [2.4, 8.667, 13.799], [1.15, 1.982, 11.074], [3.531, 8.483, 6.165], [8.381, 2.104, 14.147], [0.426, 2.668, 5.132], [3.387, 1.451, 11.696], [5.512, 3.273, 8.287], [0.095, 1.511, 8.12], [8.192, 7.511, 12.038], [4.924, 6.857, 12.59], [1.373, 7.834, 9.811], [1.994, 5.125, 16.338], [6.562, 4.777, 5.763], [4.722, 0.914, 10.969], [0.992, 1.535, 17.93], [8.328, 10.268, 9.163], [9.449, 0.382, 8.022], [4.343, 6.039, 6.087], [8.344, 2.953, 5.285], [6.161, 1.645, 10.611], [5.618, 2.961, 9.845], [3.809, 9.212, 13.123], [0.892, 5.282, 6.958], [4.426, 1.811, 6.045], [4.299, 2.592, 7.468], [5.72, 2.302, 5.197], [7.436, 1.677, 23.438], [0.519, 2.699, 19.733], [2.183, 0.533, 23.857], [0.426, 7.984, 19.745], [3.935, 1.684, 23.437], [5.687, 6.797, 19.694], [9.094, 10.48, 18.288], [2.18, 5.787, 23.865], [0.432, 2.937, 21.859], [9.183, 8.226, 23.807], [3.76, 6.687, 17.914], [9.269, 1.544, 19.594], [4.003, 2.701, 19.76], [5.688, 0.533, 23.861], [7.205, 4.395, 13.564], [2.169, 6.802, 19.929], [2.214, 1.529, 20.16], [7.467, 2.664, 19.66], [7.328, 1.166, 17.84], [0.43, 5.462, 22.05], [3.93, 6.937, 23.435], [2.248, 0.151, 18.693], [9.183, 9.594, 22.328], [4.365, 8.016, 16.443], [7.465, 7.818, 19.699], [5.696, 3.988, 20.088], [9.238, 5.32, 18.622], [7.749, 6.564, 18.043], [9.18, 5.785, 23.868], [0.432, 1.68, 23.438], [5.684, 9.598, 22.332], [5.784, 1.502, 19.896], [5.682, 5.789, 23.864], [2.142, 9.312, 20.234], [5.628, 9.306, 20.157], [2.157, 4.104, 20.208], [7.435, 0.212, 22.04], [5.682, 2.975, 23.812], [9.184, 2.972, 23.82], [2.182, 9.6, 22.329], [2.18, 8.228, 23.801], [0.432, 8.188, 21.848], [7.433, 6.934, 23.437], [0.432, 0.215, 22.042], [9.182, 4.344, 22.346], [7.442, 2.934, 21.859], [5.679, 8.229, 23.807], [2.718, 8.216, 15.401], [3.934, 8.189, 21.849], [0.454, 4.12, 18.278], [2.135, 5.38, 18.442], [0.347, 6.699, 18.044], [10.167, 5.843, 15.181], [5.667, 0.01, 18.48], [9.354, 10.235, 16.222], [7.438, 8.184, 21.851], [3.932, 5.461, 22.052], [3.939, 1.193, 18.263], [3.936, 0.215, 22.045], [5.683, 4.349, 22.342], [2.185, 2.974, 23.812], [7.74, 3.932, 18.136], [9.208, 4.031, 20.236], [9.243, 6.748, 20.087], [0.431, 6.936, 23.434], [5.494, 6.581, 15.712], [3.96, 7.839, 19.781], [9.182, 0.528, 23.858], [7.464, 9.24, 18.276], [7.435, 5.461, 22.051], [2.18, 4.347, 22.341], [3.935, 2.937, 21.855], [1.375, 4.676, 13.654], [5.848, 2.237, 14.446], [0.503, 3.165, 15.501], [0.059, 1.218, 14.292], [5.49, 9.689, 16.414], [5.769, 5.201, 17.825], [1.173, 9.669, 14.18], [5.707, 5.656, 13.94], [1.917, 7.356, 13.055], [0.207, 8.042, 15.989], [2.062, 2.931, 16.822], [3.588, 3.909, 18.164], [2.824, 5.463, 12.144], [9.248, 9.32, 20.098], [3.818, 9.169, 18.233], [0.53, 9.354, 18.148], [7.219, 0.2, 15.306], [9.573, 4.748, 12.703], [6.874, 2.124, 11.985]]}, "structure_after_r2SCAN": {"cell_angstrom": [10.5, 10.5, 29.0], "elements": "O O O O O Si Si O Si Si Si Si O O O O O O Si O O O Si O Si Si O Si Si O O O O O O Si O O O O Si O O O O Si Si Si O O O Si Si Si O O O O O O O Si O O O Si O O Si Si O O Hf Hf O Hf Hf O Hf O O O O O Hf O O O O Hf O O Hf Hf Hf Hf Hf O Hf O O Hf Hf O O O O O O O O Hf O O Hf O Hf O O O O O Hf O O Hf O O O O O Hf O O O O Hf O Hf O O O Hf O O O O Pm O Pm O Mg O Pm Mg O Pm O O O Pm Pm O", "tags": "1110001010101101001111000100110001011100111010110101001111011100011100002121211222111211111221211111222121112222222222212111111221222111211212221111111111111111111", "positions_angstrom": [[7.118, 0.807, 9.472], [2.65, 2.767, 11.012], [8.45, 9.763, 13.341], [3.056, 2.138, 5.254], [9.836, 2.84, 7.547], [6.588, 8.017, 8.504], [7.914, 9.086, 11.996], [6.633, 6.939, 7.3], [2.892, 8.233, 9.349], [5.746, 5.693, 6.812], [7.139, 2.621, 13.415], [9.728, 3.36, 5.993], [8.674, 9.79, 10.691], [0.095, 2.341, 12.122], [7.892, 8.933, 8.349], [3.42, 2.121, 15.408], [4.562, 0.267, 6.422], [6.863, 2.815, 7.487], [4.844, 8.249, 11.973], [0.711, 5.549, 11.068], [6.733, 7.19, 9.89], [6.245, 9.122, 11.887], [1.737, 2.535, 6.088], [1.404, 1.349, 7.164], [3.181, 6.99, 6.667], [8.112, 6.621, 10.608], [0.522, 5.616, 8.496], [4.098, 9.515, 7.288], [0.991, 4.418, 14.961], [3.957, 1.545, 12.996], [2.936, 9.624, 8.44], [5.341, 8.984, 8.177], [10.031, 4.957, 6.118], [9.404, 7.128, 9.761], [1.696, 6.51, 6.266], [0.396, 6.524, 9.821], [3.939, 8.241, 10.592], [2.011, 0.533, 11.472], [3.284, 7.019, 8.302], [5.412, 4.876, 8.173], [4.321, 2.562, 14.211], [0.512, 1.78, 9.625], [8.246, 5.088, 10.936], [1.871, 3.975, 6.856], [4.384, 4.074, 13.593], [6.883, 3.196, 5.892], [2.529, 8.482, 13.733], [1.19, 1.924, 11.044], [3.531, 8.483, 6.165], [8.436, 1.902, 14.04], [0.426, 2.668, 5.132], [3.451, 1.35, 11.527], [5.512, 3.273, 8.287], [0.095, 1.511, 8.12], [8.236, 7.478, 12.022], [4.988, 6.711, 12.457], [1.414, 7.819, 9.846], [2.169, 4.676, 16.041], [6.562, 4.777, 5.763], [4.692, 0.795, 10.661], [1.146, 1.053, 17.664], [8.346, 10.26, 9.137], [9.449, 0.382, 8.022], [4.343, 6.039, 6.087], [8.344, 2.953, 5.285], [6.145, 1.564, 10.524], [5.652, 2.952, 9.844], [3.924, 9.061, 13.095], [0.892, 5.282, 6.958], [4.426, 1.811, 6.045], [4.299, 2.592, 7.468], [5.72, 2.302, 5.197], [7.788, 1.248, 23.115], [0.812, 2.29, 19.446], [2.535, 0.104, 23.534], [0.768, 7.556, 19.417], [4.287, 1.255, 23.114], [6.03, 6.428, 19.356], [9.465, 10.146, 18.015], [2.532, 5.358, 23.542], [0.784, 2.508, 21.536], [9.535, 7.798, 23.484], [4.065, 6.34, 17.607], [9.553, 1.164, 19.346], [4.337, 2.347, 19.413], [6.04, 0.104, 23.538], [7.362, 4.205, 13.406], [2.498, 6.376, 19.617], [2.527, 1.132, 19.814], [7.769, 2.318, 19.326], [7.639, 0.844, 17.548], [0.782, 5.033, 21.728], [4.282, 6.508, 23.112], [2.569, -0.231, 18.368], [9.535, 9.166, 22.005], [4.629, 7.718, 16.166], [7.826, 7.456, 19.381], [6.056, 3.614, 19.78], [9.569, 4.947, 18.278], [8.108, 6.238, 17.733], [9.532, 5.356, 23.545], [0.784, 1.251, 23.115], [6.036, 9.169, 22.009], [6.108, 1.124, 19.601], [6.034, 5.36, 23.541], [2.485, 8.908, 19.889], [5.967, 8.9, 19.863], [2.51, 3.681, 19.863], [7.787, -0.217, 21.717], [6.034, 2.546, 23.489], [9.536, 2.543, 23.497], [2.534, 9.172, 22.006], [2.532, 7.799, 23.478], [0.784, 7.759, 21.525], [7.785, 6.505, 23.114], [0.784, -0.214, 21.719], [9.534, 3.915, 22.022], [7.794, 2.506, 21.536], [6.031, 7.8, 23.484], [2.857, 7.992, 15.317], [4.286, 7.76, 21.526], [0.795, 3.674, 17.963], [2.509, 4.967, 18.099], [0.679, 6.299, 17.718], [10.318, 5.575, 14.977], [5.988, -0.369, 18.228], [9.576, 9.95, 15.937], [7.79, 7.755, 21.528], [4.284, 5.032, 21.729], [4.256, 0.825, 17.956], [4.288, -0.214, 21.722], [6.035, 3.92, 22.02], [2.537, 2.546, 23.489], [8.03, 3.605, 17.808], [9.548, 3.648, 19.9], [9.591, 6.342, 19.774], [0.783, 6.507, 23.111], [5.768, 6.262, 15.521], [4.273, 7.441, 19.471], [9.534, 0.099, 23.535], [7.804, 8.92, 18.008], [7.787, 5.032, 21.728], [2.532, 3.919, 22.018], [4.287, 2.508, 21.532], [1.456, 4.391, 13.416], [5.946, 2.148, 14.471], [0.474, 2.855, 15.181], [-0.004, 0.876, 14.006], [5.802, 9.352, 16.13], [6.112, 4.944, 17.593], [1.276, 9.448, 14.083], [5.847, 5.443, 13.728], [2.057, 7.158, 13.007], [0.413, 7.778, 15.749], [1.932, 2.52, 16.486], [4.068, 3.634, 17.868], [2.906, 5.315, 12.099], [9.614, 8.919, 19.785], [4.182, 8.808, 17.956], [0.832, 8.931, 17.804], [7.424, 0.111, 15.251], [9.672, 4.544, 12.572], [6.817, 1.93, 11.946]]}, "notes_on_the_results": {"known_limit": "Where our DFT code holds a lanthanide's 4f shell in the core, it uses pslibrary's PAW files with an added f projector. That projector was set by agreement with VASP, so a repeat in VASP isn't wholly independent. "}, "run_times": ["melt and quench of 2 cells with the learned potential PET-MAD, 64 runs (163 atoms): 2,687 to 6,973 s each on 4 vCPUs (AMD EPYC, Intel Xeon).", "r²SCAN relaxation in our DFT code, 128 runs (163 atoms): 160 to 1,145 s each on 16 vCPUs (AMD EPYC, Intel Xeon).", "HSE06 single point in our DFT code, 4 runs (163 atoms): 549 to 961 s each on 16 vCPUs (AMD EPYC, Intel Xeon)."]}